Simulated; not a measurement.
{"formula": "Mg2Au3Al", "space_group": "Cmmm", "property": "optical response and colour of a metal", "method": {"name": "r²SCAN", "program": "dft", "known_error": "In our tests on 21 metals, its reflectance near 633 nm missed the measured one by 4 percentage points in the median, but by 19 to 28 in copper, TiN and AuAl₂, and in an earlier test by 38 in VN."}, "notes": ["The spectrum is that of independent particles, without local fields or spin–orbit coupling. The free electrons' damping isn't calculated, but taken as 0.1 eV. The transitions between bands are smeared by 0.1 eV, and their lifetimes, which would smooth peaks and dips, are left out.", "A reflectance is a flat surface's at normal incidence, and the colour is that of its mirror reflection in daylight. They and ε are means over polarisations. The film is free-standing and has that mean ε, and the sunlight is AM1.5G. The sphere is far smaller than the wavelength, and a value for a range is a mean over photon energy. The dip is the lowest clear local minimum from 390 to 750 nm, and its place is only rough.", "r²SCAN puts the filled d bands of Au too high, so any transitions from them begin too low, in a true metal by some tenths of an eV.", "The lowest plasmon is taken as the first energy at which ε₁ rises through zero with an ε₂ under 2, or under 5 if that zero is sharp. The strongest peak of energy loss can lie far higher. Over 8 eV ε₁ often grazes zero, so the plasmon can be many eV wide, and another zero could have counted. Its energy hasn't been tested against measurement."], "values": {"unscreened_plasma_energy_of_free_electrons_eV": 7.94, "least_unscreened_plasma_energy_over_polarisations_eV": 7.22, "polarisation_of_plasmon_and_onset": "along c", "lowest_plasmon_eV": 14.98, "interband_onset_eV": null, "reflectance_percent": {"450 nm": 84, "550 nm": 84, "633 nm": 81, "650 nm": 80}, "permittivity_at_633_nm": {"ε1": -28, "ε2": 22}, "dip_in_reflectance": {"wavelength_nm": 740, "reflectance_percent": 79}, "interband_ε2": {"0.5 eV": 68, "0.75 eV": 51, "1 eV": 37, "1.25 eV": 39, "1.5 eV": 29, "2 eV": 20, "3 eV": 4.5, "5 eV": 2.6}, "plasmonic_quality_−ε1/ε2_at_633_nm": 1.3, "colour_CIELAB": {"L*": 93, "a*": -1, "b*": 0, "C*": 1}, "sunlight_absorbed_by_an_opaque_piece_percent": 17, "daylight_through_a_10_nm_film_percent": 18, "width_of_hyperbolic_range_eV": 0.0, "absorption_of_a_small_sphere_in_water_um2_per_um3": {"400 to 700 nm": 8.3, "700 to 1350 nm": 2.2}, "mean_interband_ε2_from_800_to_2500_nm": 44}, "structure": {"cell": {"a": 4.556, "b": 13.851, "c": 3.234}, "sites": [["Mg", "4i", 0, 0.3277, 0], ["Au", "2c", 0.5, 0, 0.5], ["Au", "4j", 0, 0.1536, 0.5], ["Al", "2a", 0, 0, 0]], "relaxed_in": "r²SCAN", "starting_structure": "a calculated one from the Alexandria database"}, "ground_state": {"method": "r²SCAN", "program": "dft", "energy_above_hull_meV_per_atom": 26, "magnetic_order": "none"}, "notes_on_the_results": {"notes": ["The free electrons' plasma energy is 7.94 eV (8.1 along a, 7.2 along b and 8.5 along c). The plasmon is given for light polarised along c, where the crystal conducts best. That polarisation's ε₁ first rises through zero at 7.85 eV, but with an ε₂ of 2.6 that is too damped to count as a plasmon. With such a loss a zero counts only if its width is under a fifth of its energy, and this one's width is more than that energy. The lowest zero that is sharp, or has little loss, is the plasmon at 14.98 eV.", "For light polarised along c, the ε₂ of the transitions between bands is already over 1 at 0.3 eV, the lowest energy that is looked at, so no onset is given. A clear window, in which it stays under 1 just above the plasmon, is looked for only where the plasmon lies under 5 eV.", "At 633 nm, depending on the polarisation, it reflects 79% along a, 80% along b and 84% along c, a contrast of 5 points.", "Between 0.5 and 5 eV, a small sphere of it in water absorbs with its most prominent peak at 4.28 eV, where its cross-section for each volume is 189 μm² per μm³ and ε is −3.5 + 2.2i for the polarisation that absorbs most. The sphere's plasmon needs ε₁ near −3.5 and a small ε₂.", "From 7.37 eV to 7.89 eV, ε₁ is negative for one polarisation and positive for another. But to count as hyperbolic it has to be larger in size than ε₂ in both, and no such range is 0.05 eV wide. Within that stretch it comes nearest at 7.52 eV, where ε is 0.13 + 2.6i along a, 0.00 + 2.8i along b and −0.13 + 2.8i along c."]}, "run_times": {"this_property": ["r²SCAN single point with independent-particle optics (6 atoms, 560 k-points, 140-point k-mesh for the optics, 74 bands, k·p interpolation between the k-points): 47 s on 4 vCPUs (AMD EPYC)."]}}